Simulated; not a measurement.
{"formula": "Sc3Cu2", "space_group": "P4/mmm", "property": "a calculation that gave no result", "of": {"calculation": "a calculation of field gradients", "settings": {"element": "Cu", "spin_orbit": false}}, "method": {"name": "a calculation of field gradients, for the crystal as relaxed in r²SCAN", "program": "dft"}, "notes": ["The remaining notes are on the crystal's structure and ground state.", "r²SCAN can give a metal moments that are too large, or that the real one lacks, and can choose the wrong order."], "structure": {"cell": {"a": 3.241, "c": 17.744}, "sites": [["Sc", "1a", 0, 0, 0], ["Sc", "1d", 0.5, 0.5, 0.5], ["Sc", "2g", 0, 0, 0.1825], ["Sc", "2g", 0, 0, 0.3644], ["Cu", "2h", 0.5, 0.5, 0.09], ["Cu", "2h", 0.5, 0.5, 0.275]], "relaxed_in": "r²SCAN", "starting_structure": "a calculated one from the Alexandria database"}, "ground_state": {"method": "r²SCAN", "program": "dft", "energy_above_hull_meV_per_atom": 33, "magnetic_order": "antiferromagnetic"}, "notes_on_the_results": {"notes": ["The electrons settled in another state when they were calculated again."]}, "run_times": {"this_calculation": ["r²SCAN single point with electric field gradients, 4 runs (20 atoms, spin-polarised): from 2.2 min (512 k-points) to 7.3 min (242 k-points) on 16 vCPUs, summing to 14 min."]}}